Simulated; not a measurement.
{"formula": "Zr2RuRh", "space_group": "P4/mmm", "property": "plasma frequency and Fermi velocity", "method": {"name": "r²SCAN", "program": "The DFT code and BoltzTraP2 26.3.1", "known_error": "In our tests on 28 metals, its plasma frequencies missed the measured ones by 13% in the median and were mostly too high, most of all in the magnets Fe and FeSn, at 1.7 and 2.6 times the measured."}, "notes": ["BoltzTraP2 interpolated the bands from 1695 irreducible k-points. The sums over the Fermi surface are at 300 K, without spin–orbit coupling. The plasma frequency is Drude's, unscreened. All electrons are taken to have one mean free path λ, which isn't calculated. Correlations that make electrons heavier are left out."], "values": {"plasma_frequency_eV": 5.05, "rms_fermi_velocity_1e5_m_per_s": 4.95, "resistivity_times_mean_free_path_1e-16_ohm_m2": 10.3, "lowest_plasma_frequency_eV": 5.03, "highest_plasma_frequency_eV": 5.09, "resistivity_times_mean_free_path_along_best_axis_1e-16_ohm_m2": 9.98, "resistivity_times_mean_free_path_along_worst_axis_1e-16_ohm_m2": 10.4}, "structure": {"cell": {"a": 3.282, "c": 6.489}, "sites": [["Zr", "2g", 0, 0, 0.249], ["Ru", "1c", 0.5, 0.5, 0], ["Rh", "1d", 0.5, 0.5, 0.5]], "relaxed_in": "r²SCAN", "starting_structure": "a calculated one from the Alexandria database"}, "ground_state": {"method": "r²SCAN", "program": "dft", "energy_above_hull_meV_per_atom": 41, "magnetic_order": "none"}, "notes_on_the_results": {"notes": ["The plasma frequency is 5.03 eV in the ab plane and 5.09 along c, with a root mean square of 5.05. On their own k-mesh, these sums have 0.69 states per eV and atom at the Fermi level.", "The resistivity times λ is 10.4 × 10⁻¹⁶ Ω m² in the ab plane and 9.98 along c, with a harmonic mean of 10.3."]}, "run_times": {"this_property": ["r²SCAN single point with band energies, 6 runs (4 atoms, 576 k-points): from 9 s (bands at 108 k-points) to 16 s (bands at 320 k-points) on 4 vCPUs (AMD EPYC), summing to 79 s.", "r²SCAN single point with band energies (4 atoms, 576 k-points, bands at 1,695 k-points): 13 s on 16 vCPUs (AMD EPYC).", "BoltzTraP2, band interpolation and Boltzmann transport, 4 runs (4 atoms, 5 bands): from 8 s (108 irreducible k-points) to 31 s (1,695 irreducible k-points) on 4 vCPUs (AMD EPYC), summing to 58 s.", "Together these used 13 vCPU-minutes."]}}